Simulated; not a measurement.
{"material": "P6₃/mmc TaS₂(0001) on P6/mmm ZrB₂(10-11)", "family": "joints between two conductors", "design": {"substrate": "ZrB2", "film": "TaS2", "fit": 1}, "method": "One abrupt interface between two stoichiometric slabs in vacuum, at 0 K, with the film strained to the substrate. Indices are on the axes of each space group's standard setting. Each crystal was relaxed beforehand in r²SCAN+rVV10 in VASP. The learned potential PET-MAD ranked its faces and endings, and with D3 chose the arrangement, and but for magnetic metals and some other magnets set the film's thinning and inner displacements and each slab's far face, which DFT holds as they are. r²SCAN+rVV10 in our DFT code (PAW, 480 eV, dipole correction) relaxed up to 6 Å on each side of the interface, and the same atoms of each slab alone, for up to three pairs of endings. The values are those of the pair with the highest work of separation less the cost of its two cuts, which is the potential's less what the bare slabs gain in DFT.", "check_against_measurements": {"summary": "The works were compared with published values for 30 pairs. The 6 pairs of solid elements, whose values rest on estimated surface energies, were 0.27 J/m² off (root mean square), but the 24 of a metal on a carbide, nitride or boride, mostly measured as liquid drops and then raised by 28% (the median by which the solid metals' calculated surface energies exceed their liquids' measured surface tensions), were 1.3 J/m² too high on average, and their differences hardly beat predicting none (1.15 against 1.26 J/m²). The work functions of 41 faces, nearly all of elements, were 0.31 eV off, and 0.11 eV too low on average. Works between other compounds, and the distance, are unchecked. About a fifth of the library was added after this comparison: most of its magnets, ordered alloys and semimetals, every crystal of over 24 atoms, and those with Pr, Nd or a noble gas.", "properties": {"work of separation": {"bar": "missed, with an error in a change of 1.18 J/m², against a bar of 0.45 and 1.44 for predicting no change", "least_change_taken_as_resolved": "1.45 J/m²"}, "contact potential": {"bar": "missed, with an error in a change of 0.41 eV, against a bar of 0.30 and 0.82 for predicting no change", "least_change_taken_as_resolved": "0.45 eV"}}}, "warnings": ["Nothing tests how far the two crystals would react in time, or whether this interface could be grown. Other faces, endings or oxygen contents can give very different values."], "substrate": {"formula": "ZrB2", "space_group": "P6/mmm", "lattice_lengths_A": [3.165, 3.165, 3.547], "face": "(10-11)", "cells_in_the_ending": 1, "outer_planes_before_relaxing": "B, Zr at 0.4 Å, B at 0.7 Å, B at 2.2 Å", "on_the_relaxed_bare_face": "each element's outermost atom lies at a depth of 0.0 Å for B and 0.2 Å for Zr", "bare_work_function_eV": 4.14}, "film": {"formula": "TaS2", "space_group": "P6_3/mmc", "lattice_lengths_A": [3.322, 3.322, 12.152], "face": "(0001)", "cells_in_the_ending": 1, "outer_planes_before_relaxing": "S, Ta at 1.6 Å", "on_the_relaxed_bare_face": "each element's outermost atom lies at a depth of 0.0 Å for S and 1.5 Å for Ta", "note": "The lattice lengths are the unstrained crystal's, and the bare levels the strained film's.", "bare_work_function_eV": 6.19}, "fit": "7 cells of TaS₂(0001) on 5 of ZrB₂(10-11), with [1-540] along [10-1-2], in 70.9 Å² and 132 atoms; the film is strained by +3.9% and +2.0% in the plane and −1.7% along its normal", "values": {"work_of_separation_J_per_m2": 1.82, "shortest_distance_across_A": 1.94, "contact_potential_eV": 2.04}, "standard_errors": {}, "definitions": {"work_of_separation_J_per_m2": "The energy to part the interface into two relaxed slabs, with the film still strained.", "shortest_distance_across_A": "The shortest distance between an atom of the substrate and one of the film.", "contact_potential_eV": "The film's work function less the substrate's, on the bare faces that join."}, "search": ["the learned potential PET-MAD, with D3's dispersion, relaxed 32 placings, and has a work of separation of 2.11 J/m² for this one", "ZrB₂ ends, before relaxing and in one cell of its face, in B, Zr at 0.4 Å, B at 0.7 Å, B at 2.2 Å", "TaS₂ ends, before relaxing and in one cell of its face, in S, Ta at 1.6 Å"], "other_endings": [], "bonding": "shortest distance across 1.94 Å (S–B, the film's atom first); contacts within 1.17 times their covalent radii and 0.7 Å of both atoms' shortest: S–B 5.6 per nm² at 1.94–2.05 Å, S–Zr 7.0 per nm² at 2.54–3.00 Å", "structure": {"cell_A": [[0.0, 8.965, 0.0], [-7.911, -4.483, 0.0], [0.0, 0.0, 35.84]], "symbols": "B Zr B B Zr B B Zr B B Zr B B Zr B B Zr B B Zr B B Zr B B Zr B B Zr B B Zr B B Zr B B Zr B B Zr B B Zr B B Zr B B Zr B B Zr B B Zr B B Zr B B Zr B B Zr B B Zr B B Zr B B Zr B B Zr B B Zr B B Zr B B Zr B B Zr B S Ta S S Ta S S Ta S S Ta S S Ta S S Ta S S Ta S S Ta S S Ta S S Ta S S Ta S S Ta S S Ta S S Ta S", "substrate_atoms": 90, "positions_from_the_learned_potential_A": [[-6.33, 2.47, 6.76], [-4.75, 0.57, 7.01], [-4.75, 3.08, 7.24], [-4.75, 4.23, 8.79], [-6.33, 2.26, 9.18], [-4.75, 0.31, 9.49], [-4.75, 1.42, 10.96], [-4.75, 3.95, 11.32], [-6.33, 1.98, 11.67], [-6.33, 3.09, 13.12], [-4.75, 1.12, 13.48], [-4.75, 3.64, 13.84], [-6.33, 0.27, 15.31], [-6.33, 2.79, 15.62], [-4.75, 0.83, 16.03], [-4.76, 1.95, 17.47], [-6.33, 0.03, 17.86], [-6.37, 2.44, 18.14], [-3.16, 2.47, 6.76], [-1.58, 0.57, 7.01], [-1.58, 3.08, 7.24], [-1.58, 4.23, 8.79], [-3.16, 2.26, 9.18], [-1.58, 0.31, 9.49], [-1.58, 1.42, 10.96], [-1.58, 3.95, 11.32], [-3.16, 1.98, 11.67], [-3.16, 3.09, 13.12], [-1.58, 1.13, 13.48], [-1.59, 3.64, 13.84], [-3.16, 0.28, 15.31], [-3.17, 2.8, 15.65], [-1.57, 0.85, 16.01], [-1.58, 1.97, 17.47], [-3.11, 0.02, 17.84], [-3.19, 2.48, 18.15], [-4.75, -2.01, 6.76], [-3.16, 5.05, 7.01], [-3.16, -1.4, 7.24], [-3.16, -0.26, 8.79], [-4.75, -2.22, 9.18], [-3.16, 4.79, 9.49], [-3.16, 5.9, 10.96], [-3.16, -0.53, 11.32], [-4.75, -2.51, 11.67], [-4.75, -1.39, 13.12], [-3.17, 5.6, 13.46], [-3.17, -0.83, 13.83], [-4.75, 4.76, 15.27], [-4.75, -1.67, 15.61], [-3.17, 5.32, 15.98], [-3.16, 6.47, 17.42], [-4.77, 4.52, 17.76], [-4.72, -1.96, 18.05], [-7.91, -2.01, 6.76], [-6.33, 5.05, 7.01], [-6.33, -1.4, 7.24], [-6.33, -0.26, 8.79], [-0.0, 2.26, 9.18], [-6.33, 4.79, 9.49], [-6.33, -3.06, 10.96], [-6.33, -0.53, 11.32], [-7.91, -2.51, 11.67], [-0.0, 3.09, 13.12], [-6.33, -3.36, 13.47], [-6.33, -0.84, 13.84], [-7.91, -4.2, 15.29], [-0.0, 2.8, 15.64], [-6.32, 5.33, 16.0], [-6.31, -2.49, 17.47], [-7.9, -4.47, 17.79], [-7.91, -1.99, 18.11], [-1.58, 6.95, 6.76], [-7.91, 0.57, 7.01], [-7.91, 3.08, 7.24], [-7.91, 4.23, 8.79], [-1.58, 6.75, 9.18], [-0.0, 4.79, 9.49], [-7.91, 1.42, 10.96], [-7.91, 3.95, 11.32], [-1.58, 6.46, 11.67], [-1.58, 7.58, 13.12], [-7.91, 1.12, 13.47], [-7.9, 3.65, 13.83], [-1.59, 4.76, 15.28], [-1.58, 7.28, 15.55], [-0.0, 5.31, 16.0], [-0.04, 6.45, 17.41], [-1.61, 4.56, 17.8], [-1.59, 7.01, 17.88], [-7.06, 3.56, 29.08], [-0.66, 6.76, 27.55], [-7.06, 3.55, 26.04], [-1.06, -0.31, 23.11], [-0.64, 6.72, 21.65], [-1.04, -0.36, 20.1], [-1.41, 1.64, 29.08], [-2.92, 0.36, 27.55], [-1.41, 1.63, 26.04], [-3.23, 2.19, 23.07], [-2.92, 0.28, 21.54], [-3.27, 2.3, 20.08], [-5.93, -2.2, 29.08], [-7.44, -3.48, 27.55], [-5.93, -2.21, 26.04], [-7.74, -1.58, 23.03], [-7.42, -3.55, 21.62], [-7.84, -1.61, 20.01], [-3.67, 4.2, 29.08], [-5.18, 2.92, 27.55], [-3.67, 4.19, 26.04], [-5.55, 4.8, 23.16], [-5.14, 2.87, 21.67], [-5.54, 4.76, 20.17], [-0.28, 4.84, 29.08], [-1.79, 3.56, 27.55], [-0.28, 4.84, 26.04], [-2.15, 5.44, 23.16], [-1.74, 3.53, 21.63], [-2.14, 5.44, 20.17], [-4.8, 1.0, 29.08], [-6.31, -0.28, 27.55], [-4.8, 0.99, 26.04], [-6.66, 1.56, 23.08], [-6.27, -0.3, 21.48], [-6.63, 1.77, 20.02], [-2.54, 7.4, 29.08], [-4.05, 6.12, 27.55], [-2.54, 7.4, 26.04], [-4.45, -0.94, 23.02], [-4.03, 6.06, 21.65], [-4.49, -1.08, 19.88]], "relaxed_positions_A": [[-6.33, 2.47, 6.76], [-4.75, 0.57, 7.01], [-4.75, 3.08, 7.24], [-4.75, 4.23, 8.79], [-6.33, 2.26, 9.18], [-4.75, 0.31, 9.49], [-4.75, 1.42, 10.96], [-4.75, 3.95, 11.32], [-6.33, 1.98, 11.67], [-6.33, 3.09, 13.12], [-4.75, 1.13, 13.49], [-4.74, 3.65, 13.84], [-6.33, 0.27, 15.33], [-6.33, 2.8, 15.65], [-4.74, 0.84, 16.04], [-4.76, 1.95, 17.48], [-6.31, 0.02, 17.92], [-6.35, 2.44, 18.16], [-3.16, 2.47, 6.76], [-1.58, 0.57, 7.01], [-1.58, 3.08, 7.24], [-1.58, 4.23, 8.79], [-3.16, 2.26, 9.18], [-1.58, 0.31, 9.49], [-1.58, 1.42, 10.96], [-1.58, 3.95, 11.32], [-3.16, 1.98, 11.67], [-3.16, 3.09, 13.12], [-1.58, 1.13, 13.49], [-1.58, 3.65, 13.84], [-3.16, 0.28, 15.33], [-3.17, 2.8, 15.66], [-1.57, 0.86, 16.02], [-1.57, 1.97, 17.48], [-3.1, 0.03, 17.89], [-3.17, 2.48, 18.17], [-4.75, -2.01, 6.76], [-3.16, 5.05, 7.01], [-3.16, -1.4, 7.24], [-3.16, -0.26, 8.79], [-4.75, -2.22, 9.18], [-3.16, 4.79, 9.49], [-3.16, 5.9, 10.96], [-3.16, -0.53, 11.32], [-4.75, -2.51, 11.67], [-4.75, -1.39, 13.12], [-3.16, 5.61, 13.47], [-3.17, -0.82, 13.83], [-4.74, 4.77, 15.29], [-4.74, -1.65, 15.64], [-3.16, 5.32, 16.0], [-3.15, 6.48, 17.42], [-4.76, 4.51, 17.79], [-4.71, -2.0, 18.07], [-7.91, -2.01, 6.76], [-6.33, 5.05, 7.01], [-6.33, -1.4, 7.24], [-6.33, -0.26, 8.79], [-0.0, 2.26, 9.18], [-6.33, 4.79, 9.49], [-6.33, -3.06, 10.96], [-6.33, -0.53, 11.32], [-7.91, -2.51, 11.67], [0.0, 3.09, 13.12], [-6.32, -3.35, 13.48], [-6.32, -0.83, 13.84], [-7.9, -4.19, 15.31], [0.01, 2.82, 15.65], [-6.31, 5.34, 16.01], [-6.31, -2.5, 17.46], [-7.89, -4.47, 17.8], [-7.9, -2.02, 18.11], [-1.58, 6.95, 6.76], [-7.91, 0.57, 7.01], [-7.91, 3.08, 7.24], [-7.91, 4.23, 8.79], [-1.58, 6.75, 9.18], [-0.0, 4.79, 9.49], [-7.91, 1.42, 10.96], [-7.91, 3.95, 11.32], [-1.58, 6.46, 11.67], [-1.58, 7.58, 13.12], [-7.9, 1.13, 13.47], [-7.9, 3.66, 13.82], [-1.58, 4.76, 15.3], [-1.57, 7.3, 15.58], [0.0, 5.31, 16.01], [-0.03, 6.44, 17.41], [-1.6, 4.54, 17.82], [-1.56, 6.97, 17.91], [-7.08, 3.57, 29.09], [-0.67, 6.77, 27.56], [-7.08, 3.56, 26.05], [-1.08, -0.29, 23.1], [-0.7, 6.73, 21.64], [-1.09, -0.33, 20.09], [-1.43, 1.64, 29.09], [-2.93, 0.37, 27.56], [-1.43, 1.64, 26.05], [-3.25, 2.22, 23.1], [-2.95, 0.31, 21.55], [-3.27, 2.34, 20.1], [-5.95, -2.2, 29.09], [-7.46, -3.48, 27.56], [-5.95, -2.2, 26.05], [-7.76, -1.55, 23.06], [-7.45, -3.51, 21.62], [-7.86, -1.56, 20.0], [-3.69, 4.21, 29.09], [-5.19, 2.93, 27.56], [-3.69, 4.2, 26.05], [-5.59, 4.81, 23.17], [-5.15, 2.88, 21.68], [-5.56, 4.78, 20.19], [-0.3, 4.85, 29.09], [-1.8, 3.57, 27.56], [-0.29, 4.84, 26.05], [-2.18, 5.46, 23.17], [-1.76, 3.54, 21.64], [-2.21, 5.43, 20.17], [-4.82, 1.0, 29.09], [-6.32, -0.27, 27.56], [-4.82, 1.0, 26.05], [-6.7, 1.59, 23.07], [-6.31, -0.28, 21.49], [-6.66, 1.81, 20.04], [-2.56, 7.41, 29.09], [-4.06, 6.13, 27.56], [-2.56, 7.4, 26.05], [-4.48, -0.92, 23.03], [-4.07, 6.09, 21.67], [-4.52, -1.07, 19.89]], "largest_force_eV_per_A": 0.029}, "run_times": ["structure search with the learned potential PET-MAD and D3 (132 atoms): 147 s on 16 vCPUs (Intel Xeon).", "r²SCAN+rVV10 relaxation of a slab in our DFT code, 3 runs (42 to 132 atoms): 31 to 118 s each on 16 vCPUs (AMD EPYC, Intel Xeon).", "r²SCAN+rVV10 single point of a slab in our DFT code, 3 runs (42 to 132 atoms): 26 to 135 s each on 16 vCPUs (AMD EPYC)."]}